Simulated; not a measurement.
{"material": "amorphous SiO₂/largely crystalline HfO₂ with an oxide layer of 50% In and 50% La, at 10.9×10¹⁴ cations/cm²", "family": "thinner and thicker dipole layers between amorphous silica and largely crystalline hafnia", "design": {"dopant": "In", "codopant": "La", "share": 50, "cations": 12}, "added_cations_1e14_per_cm2": {"In": 5.44, "La": 5.44}, "method": "Learned potentials made this structure. NEP89 quenched the two films, and PET-MAD relaxed them, and then, with every mass set to 25 u, melted the middle of the stack at 5000 K, held it at 3200 K for 4.5 ps, cooled it to 1400 K in 9 ps and then to 100 K, and relaxed it. r²SCAN at 500 eV (PAW, Γ point, dipole correction) then relaxed it for up to 12 steps, towards 0.12 eV/Å. Atoms tagged 0 stayed where the potentials put them, and those tagged 2 moved as one body. The undoped stacks' and crystalline oxides' values were calculated beforehand in the DFT code, with the same PAW files. A threshold shift is the vacuum step of a blank, which is the same stack with a layer of HfO₂, less this stack's. The blank's layer has as many cations as this one. What HSE06 adds to the blank is taken from a blank with eight. No cell was tested for whether bonds still join the silica to the hafnia.", "check_against_measurements": "At this dose the method failed its check. With La, Al and Y, mean shifts from the blank were 0.37 V off, where predicting no shift gives 0.29, though the three came out in the measured order. From the stack with no layer, which wasn't the check's zero, they were 0.20 V off. The measured values were interpolated or scaled from other doses, and the other elements and quantities are unchecked at this one. No measured shift was compared for In. Measured with La alone, in other stacks: −55 mV for each 10¹⁴/cm² (Suarez-Segovia et al., IEEE Electron Device Letters), and −0.35 V from a cap of unknown dose (Sato et al., VLSI Symposium 2008).", "limits": "There is no silicon channel, gate metal or fixed charge, and the layer was put at the interface by hand. The potentials have no explicit long-range electrostatics. PET-MAD's energies favour large dipoles more than r²SCAN's do, so it probably exaggerates differences between layers. The slab's free faces can set its gap. The melt's height is fixed by an assumed volume for each oxide, which the added thickness mostly repeats.", "note": "This is one small glass. Its step scatters from glass to glass by 0.6 to 1.2 V, depending on the layer, so only the mean of many is a prediction. A state's shares are as the DFT code divides it among the atoms, and another division would give other shares.", "zero_of_the_shifts": "The blank only adds HfO₂ to HfO₂, which should shift nothing, yet its vacuum step lies 0.41 ± 0.05 V from that of the stack with no layer, for an unknown cause. So the zero of these shifts is unsure by about that much, and those from the blank were mostly more negative than the measured ones.", "threshold_shift_of_all_cells_V": {"mean": -0.712, "standard_error": 0.066, "cells": 126, "mean_from_the_stack_with_no_layer": -0.309}, "r2SCAN": {"vacuum_step_hafnia_less_silica_eV": -0.945, "slab_gap_eV": 2.913, "highest_filled_state_shares": {"Si": 0.01, "O": 0.95, "Hf": 0.0, "In": 0.02, "La": 0.02}, "lowest_empty_state_shares": {"Si": 0.02, "O": 0.56, "Hf": 0.04, "In": 0.34, "La": 0.04}, "threshold_shift_V": -0.579, "largest_force_left_eV_per_angstrom": 0.061, "dopants": {"In": {"effective_coordination_number": 4.36, "oxygen_bond_angstrom": 2.099, "share_of_its_oxygens_on_Si": 0.27, "share_of_its_oxygens_on_Hf": 0.55}, "La": {"effective_coordination_number": 5.32, "oxygen_bond_angstrom": 2.419, "share_of_its_oxygens_on_Si": 0.28, "share_of_its_oxygens_on_Hf": 0.59}}, "Si_O_Si_bridges": 43, "oxygens_on_one_Si": 10, "O_O_bonds": 0}, "structure_from_the_learned_potentials": {"cell_angstrom": [10.5, 10.5, 31.0], "elements": "Si O O O O O O O O O Si Si O Si O O O O O Si O O Si Si Si O O Si O O O O O Si Si Si Si O O O Si O Si O O Si O Si O O O O O O O Si Si O O Si O Si Si O O Si O O O O O Si Hf Hf O Hf Hf O O O Hf O Hf O O O O O O O O O O O Hf Hf O O O O O O O O O O O Hf O O O Hf O Hf Hf O Hf O O Hf O Hf Hf O O Hf O O Hf O O Hf Hf O Hf O O O Hf O Hf O O Hf In O O In O O In O O O O O La La O In In O In La O La O O La O O O O La", "tags": "010010000000111110100001100110100011110101010110101010110010011000011110111212122212222222211122112221121221121212111212122211122111212111121221111111111111111111111111111111", "positions_angstrom": [[1.001, 0.464, 6.481], [0.848, 8.964, 9.973], [0.733, 9.462, 5.854], [10.414, 1.648, 6.139], [3.657, 8.642, 14.573], [9.079, 9.995, 8.818], [3.467, 5.588, 7.693], [7.79, 6.24, 5.493], [2.524, 7.428, 5.868], [0.857, 7.606, 7.806], [3.625, 1.691, 6.944], [9.263, 5.832, 6.075], [2.211, 0.354, 12.28], [4.734, 7.687, 13.793], [7.671, 2.082, 14.857], [10.339, 1.271, 13.043], [6.238, 3.578, 12.123], [1.061, 4.887, 8.042], [1.646, 4.666, 19.879], [0.24, 6.236, 8.436], [2.949, 3.075, 7.431], [9.174, 3.035, 8.172], [0.988, 7.881, 6.203], [7.704, 3.851, 11.445], [2.629, 3.697, 11.4], [4.939, 6.402, 5.545], [7.831, 2.153, 6.115], [0.911, 1.195, 11.825], [0.145, 6.492, 10.051], [4.55, 7.909, 7.625], [5.029, 1.703, 10.531], [6.599, 3.22, 8.172], [0.977, 0.293, 8.087], [2.572, 4.368, 8.305], [6.75, 0.824, 14.448], [0.116, 10.226, 9.317], [0.482, 7.801, 11.028], [7.236, 9.12, 10.687], [10.41, 6.859, 5.483], [5.421, 8.379, 12.488], [3.802, 6.824, 6.66], [8.026, 2.485, 10.541], [9.294, 2.764, 6.549], [7.753, 4.761, 10.054], [5.089, 1.95, 6.277], [5.698, 8.57, 10.923], [2.932, 4.103, 9.873], [7.906, 3.385, 9.15], [2.024, 4.937, 12.248], [3.947, 0.714, 8.178], [5.871, 7.061, 14.766], [9.305, 6.053, 7.7], [0.1, 0.801, 10.502], [6.349, 5.993, 7.655], [3.785, 3.012, 12.3], [5.228, 2.288, 12.031], [7.565, 9.588, 9.149], [6.233, 4.165, 5.718], [1.839, 7.48, 11.878], [6.339, 5.727, 6.048], [6.504, 0.295, 8.923], [4.979, 0.489, 9.441], [2.288, 6.385, 12.985], [2.498, 0.951, 6.033], [7.126, 8.416, 8.13], [6.422, 2.822, 6.585], [9.533, 4.225, 5.823], [9.83, 8.294, 12.033], [5.603, 7.242, 9.967], [1.33, 2.739, 11.485], [4.636, 9.642, 10.286], [5.906, 7.376, 8.36], [1.7, 0.935, 21.629], [8.774, 0.833, 21.069], [8.652, 9.629, 19.79], [8.75, 7.035, 25.088], [0.864, 4.152, 16.87], [1.747, 8.29, 23.504], [1.693, 10.324, 19.951], [1.75, 0.315, 23.699], [3.499, 9.702, 23.988], [5.249, 8.29, 23.506], [5.375, 5.816, 21.267], [0.002, 5.886, 25.512], [3.499, 3.079, 25.459], [8.75, 5.563, 23.702], [10.499, 8.325, 25.461], [5.248, 3.039, 23.503], [6.995, 3.078, 25.458], [6.999, 8.328, 25.464], [3.501, 0.639, 25.512], [0.05, 4.679, 21.847], [3.501, 5.33, 21.906], [2.985, 0.773, 16.054], [3.5, 4.45, 23.988], [10.499, 9.7, 23.99], [5.335, 3.562, 15.466], [1.962, 7.627, 20.197], [10.5, 3.077, 25.457], [6.998, 0.638, 25.517], [1.75, 3.04, 23.503], [7.27, 5.552, 17.154], [5.056, 4.397, 19.833], [3.5, 5.888, 25.515], [3.406, 10.096, 21.867], [8.748, 8.29, 23.506], [5.251, 0.314, 23.698], [0.086, 8.612, 20.169], [6.475, 8.947, 17.972], [5.248, 5.564, 23.699], [4.84, 7.624, 20.316], [6.999, 9.701, 23.992], [9.72, 3.975, 18.026], [1.751, 7.035, 25.086], [3.273, 3.548, 19.174], [5.766, 0.256, 15.644], [6.694, 8.871, 20.148], [8.748, 0.314, 23.703], [3.42, 9.44, 18.014], [5.25, 1.786, 25.086], [6.97, 4.841, 21.959], [8.749, 1.786, 25.088], [5.249, 7.036, 25.088], [6.998, 5.889, 25.512], [4.2, 1.967, 18.152], [3.449, 9.058, 20.037], [7.027, 10.06, 21.775], [10.5, 0.638, 25.513], [1.75, 1.787, 25.086], [7.24, 2.09, 20.838], [2.936, 4.376, 17.377], [1.61, 5.982, 21.453], [6.998, 4.451, 23.988], [10.459, 7.207, 21.714], [0.0, 4.451, 23.987], [1.369, 2.518, 18.394], [5.169, 10.254, 19.783], [8.714, 4.458, 20.137], [8.785, 5.981, 21.38], [1.752, 5.565, 23.696], [10.427, 3.394, 19.922], [3.495, 8.329, 25.458], [8.748, 3.04, 23.504], [5.169, 0.218, 17.564], [9.228, 6.144, 17.643], [0.005, 1.993, 21.442], [10.478, 9.955, 21.794], [6.798, 7.514, 16.494], [9.424, 7.03, 19.524], [9.751, 4.503, 15.515], [9.613, 9.777, 13.423], [9.285, 1.679, 19.279], [8.588, 4.375, 12.653], [5.701, 1.215, 13.161], [0.785, 6.136, 17.232], [1.65, 3.155, 15.272], [7.2, 4.356, 14.837], [7.268, 3.269, 18.707], [3.888, 6.422, 13.214], [3.599, 2.844, 16.002], [2.521, 10.38, 14.22], [7.134, 7.129, 21.016], [1.839, 0.51, 17.907], [1.589, 7.905, 16.198], [8.814, 7.998, 16.582], [8.732, 10.257, 17.39], [6.896, 1.138, 17.962], [0.666, 9.542, 14.822], [5.242, 1.459, 21.513], [7.752, 10.052, 14.173], [3.001, 2.24, 20.829], [0.399, 9.421, 17.94], [1.422, 6.369, 14.323], [0.141, 3.818, 13.629]]}, "structure_after_r2SCAN": {"cell_angstrom": [10.5, 10.5, 31.0], "elements": "Si O O O O O O O O O Si Si O Si O O O O O Si O O Si Si Si O O Si O O O O O Si Si Si Si O O O Si O Si O O Si O Si O O O O O O O Si Si O O Si O Si Si O O Si O O O O O Si Hf Hf O Hf Hf O O O Hf O Hf O O O O O O O O O O O Hf Hf O O O O O O O O O O O Hf O O O Hf O Hf Hf O Hf O O Hf O Hf Hf O O Hf O O Hf O O Hf Hf O Hf O O O Hf O Hf O O Hf In O O In O O In O O O O O La La O In In O In La O La O O La O O O O La", "tags": "010010000000111110100001100110100011110101010110101010110010011000011110111212122212222222211122112221121221121212111212122211122111212111121221111111111111111111111111111111", "positions_angstrom": [[1.001, 0.464, 6.481], [0.832, 8.982, 9.97], [0.733, 9.462, 5.854], [10.414, 1.648, 6.139], [3.521, 8.583, 14.474], [9.079, 9.995, 8.818], [3.467, 5.588, 7.693], [7.79, 6.24, 5.493], [2.524, 7.428, 5.868], [0.857, 7.606, 7.806], [3.625, 1.691, 6.944], [9.263, 5.832, 6.075], [2.088, 0.39, 12.234], [4.598, 7.65, 13.678], [7.384, 2.156, 14.951], [10.186, 1.31, 12.986], [6.051, 3.683, 11.975], [1.061, 4.887, 8.042], [1.13, 4.686, 19.606], [0.24, 6.236, 8.436], [2.949, 3.075, 7.431], [9.174, 3.035, 8.172], [0.988, 7.881, 6.203], [7.547, 3.942, 11.378], [2.514, 3.698, 11.367], [4.939, 6.402, 5.545], [7.831, 2.153, 6.115], [0.788, 1.23, 11.802], [0.098, 6.508, 10.04], [4.55, 7.909, 7.625], [4.954, 1.753, 10.448], [6.599, 3.22, 8.172], [0.977, 0.293, 8.087], [2.572, 4.368, 8.305], [6.55, 0.891, 14.395], [0.104, 10.237, 9.308], [0.388, 7.834, 11.01], [7.216, 9.129, 10.684], [10.41, 6.859, 5.483], [5.379, 8.391, 12.463], [3.802, 6.824, 6.66], [7.961, 2.538, 10.568], [9.294, 2.764, 6.549], [7.717, 4.802, 9.978], [5.089, 1.95, 6.277], [5.68, 8.579, 10.906], [2.911, 4.093, 9.863], [7.906, 3.385, 9.15], [1.884, 4.957, 12.153], [3.947, 0.714, 8.178], [5.676, 6.941, 14.643], [9.305, 6.053, 7.7], [0.012, 0.827, 10.464], [6.349, 5.993, 7.655], [3.646, 2.987, 12.264], [5.111, 2.344, 11.942], [7.565, 9.588, 9.149], [6.233, 4.165, 5.718], [1.7, 7.525, 11.913], [6.339, 5.727, 6.048], [6.504, 0.295, 8.923], [4.974, 0.494, 9.425], [2.181, 6.372, 12.929], [2.498, 0.951, 6.033], [7.126, 8.416, 8.13], [6.422, 2.822, 6.585], [9.533, 4.225, 5.823], [9.692, 8.329, 11.958], [5.594, 7.245, 9.962], [1.198, 2.768, 11.43], [4.627, 9.66, 10.28], [5.906, 7.376, 8.36], [1.169, 0.957, 21.362], [8.259, 0.854, 20.781], [8.121, 9.646, 19.523], [8.203, 7.066, 24.813], [0.498, 4.212, 16.707], [1.2, 8.32, 23.228], [1.177, 10.365, 19.681], [1.203, 0.346, 23.423], [2.952, 9.732, 23.712], [4.702, 8.32, 23.23], [4.85, 5.874, 21.046], [-0.545, 5.916, 25.236], [2.952, 3.11, 25.184], [8.202, 5.594, 23.427], [9.952, 8.356, 25.185], [4.701, 3.07, 23.227], [6.448, 3.108, 25.183], [6.452, 8.359, 25.188], [2.954, 0.669, 25.237], [-0.485, 4.708, 21.567], [2.954, 5.349, 21.629], [2.78, 0.818, 15.955], [2.953, 4.481, 23.712], [9.952, 9.731, 23.715], [4.966, 3.605, 15.181], [1.424, 7.653, 19.929], [9.953, 3.108, 25.181], [6.451, 0.669, 25.242], [1.203, 3.071, 23.227], [6.842, 5.442, 17.006], [4.587, 4.465, 19.61], [2.953, 5.919, 25.239], [2.863, 10.112, 21.61], [8.202, 8.321, 23.23], [4.704, 0.345, 23.423], [-0.464, 8.626, 19.906], [5.88, 8.926, 17.771], [4.701, 5.595, 23.424], [4.301, 7.658, 20.087], [6.452, 9.731, 23.717], [9.312, 4.005, 17.777], [1.204, 7.066, 24.81], [2.828, 3.6, 18.999], [5.462, 0.257, 15.445], [6.164, 8.907, 19.902], [8.201, 0.344, 23.428], [2.883, 9.42, 17.759], [4.703, 1.816, 24.811], [6.448, 4.889, 21.695], [8.202, 1.817, 24.812], [4.702, 7.066, 24.813], [6.451, 5.92, 25.237], [3.885, 2.096, 17.995], [2.914, 9.076, 19.798], [6.488, 10.095, 21.516], [9.953, 0.669, 25.238], [1.204, 1.818, 24.81], [6.735, 2.115, 20.596], [2.567, 4.463, 17.195], [1.071, 6.011, 21.175], [6.451, 4.482, 23.712], [9.918, 7.235, 21.457], [-0.547, 4.482, 23.711], [0.964, 2.529, 18.146], [4.607, 10.282, 19.522], [8.19, 4.464, 19.861], [8.245, 5.996, 21.096], [1.205, 5.596, 23.42], [9.906, 3.426, 19.681], [2.948, 8.36, 25.182], [8.202, 3.07, 23.228], [4.649, 0.256, 17.33], [8.829, 6.136, 17.397], [-0.519, 2.016, 21.191], [9.946, 9.98, 21.52], [6.274, 7.392, 16.499], [8.886, 7.041, 19.273], [9.48, 4.671, 15.315], [9.466, 9.816, 13.351], [8.794, 1.721, 19.017], [8.351, 4.502, 12.616], [5.668, 1.267, 13.012], [0.404, 6.206, 17.127], [1.278, 3.124, 15.159], [6.877, 4.439, 14.697], [6.739, 3.238, 18.448], [3.787, 6.412, 13.013], [3.253, 2.944, 15.844], [2.415, 10.333, 14.143], [6.603, 7.163, 20.74], [1.3, 0.521, 17.633], [1.375, 7.885, 16.145], [8.258, 7.953, 16.418], [8.194, 10.227, 17.037], [6.41, 1.051, 17.803], [0.543, 9.528, 14.707], [4.728, 1.467, 21.242], [7.664, 10.181, 14.225], [2.497, 2.266, 20.601], [-0.115, 9.437, 17.679], [1.368, 6.278, 14.294], [-0.064, 3.93, 13.476]]}, "run_times": ["melt and quench of 2 cells with the learned potential PET-MAD, 64 runs (174 atoms): 2,218 to 4,965 s each on 4 vCPUs (AMD EPYC, Intel Xeon).", "r²SCAN relaxation, 128 runs (174 atoms): 149 to 1,180 s each on 16 vCPUs (AMD EPYC, Intel Xeon).", "HSE06 single point, 4 runs (174 atoms): 470 to 795 s each on 16 vCPUs (AMD EPYC, Intel Xeon)."]}